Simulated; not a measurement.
{"formula": "Ru2O3F3", "space_group": "R-3", "property": "altermagnetism and spin splitting", "method": {"name": "r²SCAN", "program": "dft", "known_error": "Its classing of a given order agreed with a second analysis for all 137 antiferromagnets in our tests, so it is as sure as the calculated order and structure."}, "notes": ["These values belong to the calculated collinear order, which may well not be the real one, and another order would have others.", "The remaining notes are on the crystal's structure and ground state.", "r²SCAN can choose the wrong magnetic order, or give one to a crystal that really has none."], "caution": "The crystal's structure or ground state is in some doubt; see the notes after the results.", "structure": {"cell": {"a": 10.445, "c": 12.703}, "sites": [["Ru", "6c", 0, 0, 0.2338], ["Ru", "18f", 0.0004, 0.4964, 0.2371], ["O", "18f", 0.025, 0.8609, 0.165], ["O", "18f", 0.0351, 0.7717, 0.4637], ["F", "18f", 0.0257, 0.8622, 0.6632], ["F", "18f", 0.0387, 0.7765, 0.9627]], "relaxed_in": "r²SCAN", "starting_structure": "a calculated one from the Alexandria database"}, "values": {"is_altermagnet": false, "largest_spin_moment_within_a_sphere_μB": 1.0}, "ground_state": {"method": "r²SCAN", "program": "dft", "energy_above_hull_meV_per_atom": 23, "magnetic_order": "antiferromagnetic"}, "notes_on_the_results": {"notes": ["In the calculated order, spins are opposed in all of the Ru1–Ru2 pairs at 3.49 Å and in all of the Ru2–Ru2 pairs at 3.50 Å. An element's sites are numbered as they come in the structure. The real crystal's pattern can be another.", "It isn't an altermagnet, since an inversion takes one spin's atoms to the other's, which makes the two spins' bands the same at every k-point. None of the orders that were searched is one.", "The remaining notes are on the crystal's structure and ground state.", "In its magnetic order, a distortion strains the crystal by up to 0.4% and shifts atoms by up to 0.09 Å, which is averaged out in the structure that is given.", "Without a U, the gap in r²SCAN of a compound with moments on an open d shell can be several times too narrow.", "The ground state leaves out spin–orbit coupling, which is strong on Ru, and can change or remove the moments, and with them the order and any gap."]}}